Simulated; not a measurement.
{"formula": "Zr6AuBi", "space_group": "Pm-3", "property": "surface energy and work function", "of": {"face": "(1 0 0)", "terminations": ["Zr, with Zr2Au at 1.35 Å beneath it as cut", "Zr2Bi, with Zr at 1.45 Å beneath it as cut"]}, "method": {"name": "r²SCAN on a slab", "program": "dft", "known_error": "In our r²SCAN tests, work functions were 0.2 eV too low on average and up to 0.7 (37 faces of 16 crystals), and five elements' mean surface energies within 21% of measurement; compounds' are untested."}, "notes": ["The surface stress is rough: in our test on one face of a metal, it went from 0.8 to 1.9 N/m with the mesh and the thickness.", "The cut breaks 28.7 Zr–Zr (2.89 to 3.43 Å), 12.8 Zr–Bi (3.15 Å) and 6.4 Zr–Au (3.11 Å) bonds per nm², for the two new faces together.", "The slab's two sides differ, so its energy and stress are their means, and any pair of numbers is in the order of the terminations.", "The slab is bare and stoichiometric. A learned potential (PET-OMat) chose its cut and starting positions, from which r²SCAN relaxed it, with its middle held. A reconstruction may have been missed, and no other thickness was tried.", "The values leave out spin–orbit coupling."], "values": {"mean_surface_energy_J_per_m2": 1.58, "work_function_eV": [3.37, 3.59], "mean_tensile_surface_stress_averaged_over_directions_N_per_m": 1.9, "outer_atoms_move_out_from_slab_middle_A": [{"Zr": -0.15}, {"Zr": -0.26, "Bi": 0.17}]}, "structure": {"cell": {"a": 5.597}, "sites": [["Zr", "6f", 0.242, 0, 0.5], ["Au", "1a", 0, 0, 0], ["Bi", "1b", 0.5, 0.5, 0.5]], "relaxed_in": "r²SCAN", "starting_structure": "a calculated one from the Alexandria database", "slab": {"atoms": 24, "thickness_A": 16.8, "surface_cell": {"a": 5.6, "b": 5.6, "gamma": 90.0}}}, "ground_state": {"method": "r²SCAN", "program": "dft", "energy_above_hull_meV_per_atom": 18, "magnetic_order": "none"}, "notes_on_the_results": {"notes": ["Another cut of this face gives 1.68 J/m², as the mean of its two sides."]}, "run_times": {"this_property": ["The learned potential PET-OMat, first guess at the structure, which DFT may not use (8 atoms): 8 s on 4 vCPUs (AMD EPYC).", "The learned potential PET-OMat, screening and relaxations of candidate slabs, 3 runs (at most 112 atoms): from 36 s (1 face) to 2.9 min (9 faces) on 16 vCPUs, summing to 4.2 min.", "r²SCAN relaxation in a fixed cell, 6 runs (cell with vacuum): from 72 s (48 atoms, 28 k-points, 7 steps) to 3.3 min (48 atoms, 20 k-points, 6 steps) on 16 vCPUs, summing to 13 min.", "r²SCAN single point, 9 runs: from 45 s (16 atoms, 600 k-points) to 3.8 min (48 atoms, 35 k-points, cell with vacuum) on 16 vCPUs (Intel Xeon), summing to 17 min.", "r²SCAN single point, 3 runs (8 atoms): from 70 s (1,200 k-points) to 2.9 min (1,218 k-points) on 4 vCPUs (Intel Xeon), summing to 5.7 min.", "Together these used 9.5 vCPU-hours.", "These runs were for 6 cuts of its faces together."]}}